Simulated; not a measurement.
{"formula": "Tl2UPuS4", "space_group": "P2/m", "property": "electric field gradients and quadrupole couplings", "method": {"name": "r²SCAN+rVV10", "program": "dft", "known_error": "In our tests on 74 crystals, none a known magnet or with a U, 83 quadrupole couplings lay typically 10% from the measured ones, but small ones can be far off, and in four salts with nearly degenerate d orbitals Fe's Mössbauer splittings were mostly 1.6 to 3 times too large."}, "notes": ["The gradients are for atoms at rest. Vzz is the tensor's principal value of largest size. A coupling is the size of eQVzz/h, for the isotope's tabulated quadrupole moment Q (Stone, IAEA, INDC(NDS)-0833, 2021). A site's number counts its element's sites in the structure's order.", "Spin–orbit coupling is left out, which can move the gradients at and beside Tl, U and Pu. In our tests it moved some heavy elements' by next to nothing, and Bi's in Bi₂Se₃ by over half.", "We haven't compared a gradient at Tl1 and Tl2 with measurement, so the known error doesn't cover it.", "The gradients are those of the magnetic state, whose order, uneven filling of the orbitals or slight distortion can give a site a gradient or an asymmetry that the structure's symmetry forbids. Where it makes a site's atoms differ, the largest is given. An NQR line leaves out the hyperfine field of that order, which would split it.", "The remaining notes are on the crystal's structure and ground state.", "A partly filled 5f shell has several states in r²SCAN, and a calculation can end in one that is up to 0.1 eV per atom above the lowest, with another gap and another ranking of the magnetic orders.", "The ground state's moments on uranium and plutonium are the spins alone, without the orbital moments that spin–orbit coupling brings. The real moments on uranium and plutonium, and their order, may be quite different, or they may vanish.", "r²SCAN+rVV10 can give a metal moments that are too large, or that the real one lacks, and can choose the wrong order."], "caution": "Some of these results are doubtful; see the notes after them.", "structure": {"cell": {"a": 7.098, "b": 4.078, "c": 7.816, "beta": 107.74}, "sites": [["Tl", "1a", 0, 0, 0], ["Tl", "1e", 0.5, 0.5, 0], ["U", "1f", 0, 0.5, 0.5], ["Pu", "1g", 0.5, 0, 0.5], ["S", "2m", 0.2317, 0, 0.7031], ["S", "2n", 0.2635, 0.5, 0.2973]], "relaxed_in": "r²SCAN+rVV10", "starting_structure": "a calculated one from the Alexandria database"}, "values": {"sites": {"Tl1": {"Vzz_1e21_V_per_m2": -5.12, "asymmetry": 0.37}, "Tl2": {"Vzz_1e21_V_per_m2": -4.98, "asymmetry": 0.18}, "U": {"Vzz_1e21_V_per_m2": null}, "Pu": {"Vzz_1e21_V_per_m2": null}, "S1": {"Vzz_1e21_V_per_m2": 1.18, "asymmetry": 0.22, "Vzz_axis": "at 60° to its shortest bond (to U)", "isotope": "33S", "quadrupole_coupling_size_MHz": 1.98, "highest_NQR_line_MHz": 1.0}, "S2": {"Vzz_1e21_V_per_m2": 1.58, "asymmetry": 0.17, "Vzz_axis": "at 66° to its shortest bond (to U)", "isotope": "33S", "quadrupole_coupling_size_MHz": 2.66, "highest_NQR_line_MHz": 1.33}}}, "ground_state": {"method": "r²SCAN+rVV10", "program": "dft", "energy_above_hull_meV_per_atom": 32, "magnetic_order": "antiferromagnetic", "kind_of_order_is_decided_in_this_method": false}, "notes_on_the_results": {"notes": ["In 10²¹ V/m², Vzz comes out as +12.0 (asymmetry 0.09) at U and +12.3 (asymmetry 0.78) at Pu. That isn't given as a value, since the f shell may be partly filled, and this calculation can't be relied on for which of its orbitals are filled.", "At S1, a coarser mesh of k-points changes the gradient by 17%.", "At S2, a coarser mesh of k-points changes the gradient by 16%.", "By Löwdin's projections, S1's p orbital along the axis of Vzz holds 1.51 electrons, and the two across it 1.53 each on average; S2's p orbital along the axis of Vzz holds 1.50 electrons, and the two across it 1.54 each on average. These counts move charge from anions to cations, so they compare only between sites with like neighbours, and to about 0.03 electron. In our tests an imbalance of under 0.2 electron followed the gradient poorly.", "At Tl1 and Tl2, a coarser mesh of k-points may change the gradient by up to a quarter, or by 0.04 × 10²¹ V/m² where it is small.", "The remaining notes are on the crystal's structure and ground state.", "The magnetic order is undecided, since the lowest states are too close to rank with confidence.", "r²SCAN puts the filled 5f levels of uranium and plutonium too high and the empty ones too low, which can close a gap.", "Spin–orbit coupling takes the ground state's density of states at the Fermi level from 0.32 to 0.18 per eV per atom."]}, "run_times": {"this_property": ["r²SCAN+rVV10 single point with electric field gradients, 2 runs (16 atoms, spin-polarised): 15 min (432 k-points) and 16 min (216 k-points) on 16 vCPUs (Intel Xeon).", "r²SCAN+rVV10 single point (16 atoms, 224 k-points, spin-polarised): 6.8 min on 16 vCPUs (Intel Xeon).", "Together these used 10 vCPU-hours."]}}